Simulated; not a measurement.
{"material": "amorphous Nd₂Zn₂O₅ on Si", "family": "amorphous insulators on silicon, germanium and other cubic channels", "design": {"channel": "Si", "host": "Nd", "guest": "Zn", "share": 0.5, "nitrogen": 0}, "what": "one cell of amorphous Nd₂Zn₂O₅", "formula": "Nd24Zn24O60", "method": "Quenched from the melt with the learned potential PET-MAD, which also gave the vibrations, and relaxed with its cell in r²SCAN (our DFT code). The gap with vibrations is from one snapshot, so its difference from the gap at rest is noisy. A gap is at Γ. It passes over one filled level for every 20 anions, and up to as many empty ones that are spread over fewer than ten atoms. The optical permittivity is from r²SCAN in VASP.", "check_against_measurements": {"summary": "This method failed its check, against internal photoemission from one group on 12 channels and photoemission from seven groups on silicon. Between channels, a change in the insulator's conduction edge over the channel's valence edge was 0.68 eV off (root mean square), where 0.5 was allowed and predicting no change gives 0.70. A change of insulator was 0.69 eV off for electrons, against 0.64, and 0.87 for holes, against 0.92. Without silica, both were about twice as far off as predicting no change. Against internal photoemission, the conduction edges of insulators other than silica lay 0.5 eV too low on silicon, on average, and 0.5 eV too high on germanium. Barriers for holes were 0.7 eV too high on average, and Al₂O₃'s and HfO₂'s on silicon 0.9 to 2.3 eV too high. Nine of the alloy channels weren't compared, SiGe among them. The channel's gap, which the barrier for electrons subtracts, is unchecked, as are the density, the permittivity and the bonds.", "properties": {}}, "known_limit": "Where our DFT code holds a lanthanide's 4f shell in the core, it uses pslibrary's PAW files with an added f projector. That projector was set by agreement with VASP, so a repeat in VASP isn't wholly independent.", "caveats": ["The learned potential treated Nd as La. DFT has Nd with its 4f shell in the core, so the edges leave out any 4f levels.", "By our own rule, a cell is partly crystallised if its cations' strongest Bragg peak is over half a perfect crystal's. Glassy ones have 0.15 to 0.4 of it, and some lie between.", "The hybrid's gaps of these glasses can miss those of real films by about 2 eV either way. Silica's is 9.9 eV against a measured 8.9 (Afanas'ev and Stesmans, 2000)."], "quench_ps": 13.8, "partly_crystallised": false, "density_g_cm3": 6.106, "optical_permittivity_zz": 4.069, "gap_ev": {"r2scan": 2.671, "hse06": 3.737, "dielectric_dependent_pbe0": 4.431, "dielectric_dependent_pbe0_with_vibrations": 4.172}, "cations": {"Nd": {"anions_around": 6.333, "median_bond_angstrom": 2.4}, "Zn": {"anions_around": 3.875, "median_bond_angstrom": 1.976}}, "largest_force_left_ev_angstrom": 0.041, "structure_from_learned_potential": {"lattice_angstrom": [[11.907, 0.0, 0.0], [0.0, 11.907, 0.0], [0.0, 0.0, 11.907]], "sites_fractional": [["O", 0.3587, 0.2601, 0.089], ["O", 0.6092, 0.2724, 0.4473], ["O", 0.9884, 0.0765, 0.116], ["Zn", 0.5057, 0.5862, 0.691], ["O", 0.3559, 0.4121, 0.3741], ["O", 0.6585, 0.1456, 0.2332], ["Zn", 0.1316, 0.5074, 0.9581], ["Zn", 0.7561, 0.2074, 0.427], ["Nd", 0.9489, 0.0613, 0.5029], ["O", 0.4223, 0.6631, 0.5534], ["Nd", 0.2653, 0.2762, 0.9107], ["O", 0.1577, 0.5995, 0.2334], ["O", 0.8605, 0.3962, 0.801], ["Zn", 0.8123, 0.7939, 0.4116], ["Zn", 0.4695, 0.3466, 0.7628], ["O", 0.4076, 0.5706, 0.184], ["Nd", 0.629, 0.9651, 0.3315], ["Zn", 0.5586, 0.8029, 0.8852], ["O", 0.3742, 0.2064, 0.7468], ["O", 0.2354, 0.0828, 0.9788], ["Nd", 0.5097, 0.1667, 0.5922], ["Nd", 0.5044, 0.8438, 0.6315], ["Nd", 0.036, 0.7977, 0.6638], ["Zn", 0.1095, 0.8524, 0.4265], ["O", 0.0671, 0.2119, 0.5761], ["O", 0.6161, 0.2984, 0.7026], ["Nd", 0.2827, 0.8155, 0.8833], ["O", 0.0, 0.6049, 0.9743], ["O", 0.8269, 0.2696, 0.5814], ["O", 0.3149, 0.1549, 0.52], ["Nd", 0.0108, 0.2595, 0.1914], ["O", 0.4296, 0.9291, 0.2238], ["O", 0.1348, 0.3691, 0.0494], ["O", 0.0799, 0.8781, 0.8357], ["Zn", 0.8498, 0.4508, 0.1317], ["O", 0.8302, 0.287, 0.1002], ["Nd", 0.4738, 0.5774, 0.9937], ["O", 0.2005, 0.7032, 0.7319], ["O", 0.1134, 0.9663, 0.5487], ["Nd", 0.0315, 0.3663, 0.7082], ["O", 0.6387, 0.6836, 0.9553], ["O", 0.1848, 0.4432, 0.8075], ["O", 0.6926, 0.8245, 0.5276], ["Zn", 0.5076, 0.2785, 0.0239], ["Nd", 0.8051, 0.8923, 0.8344], ["Nd", 0.0495, 0.0501, 0.9304], ["Nd", 0.7676, 0.0726, 0.0779], ["O", 0.4514, 0.9207, 0.8301], ["O", 0.9482, 0.8753, 0.4006], ["O", 0.1017, 0.2008, 0.8105], ["Zn", 0.0306, 0.7663, 0.9585], ["O", 0.8784, 0.7132, 0.7474], ["Nd", 0.7636, 0.2193, 0.788], ["Zn", 0.0226, 0.5997, 0.1389], ["O", 0.8506, 0.0777, 0.8965], ["O", 0.6713, 0.7656, 0.3005], ["Zn", 0.9655, 0.3112, 0.4783], ["Zn", 0.534, 0.2363, 0.3049], ["O", 0.8936, 0.8439, 0.0083], ["O", 0.3189, 0.8878, 0.5937], ["Zn", 0.5502, 0.0454, 0.8661], ["Zn", 0.5044, 0.8993, 0.0895], ["Nd", 0.2829, 0.7437, 0.1805], ["Nd", 0.2594, 0.4281, 0.1942], ["O", 0.8122, 0.6335, 0.4705], ["O", 0.0098, 0.4535, 0.5261], ["O", 0.1511, 0.8236, 0.0581], ["O", 0.6557, 0.8098, 0.7505], ["O", 0.6395, 0.0545, 0.7159], ["Zn", 0.7277, 0.9703, 0.6032], ["O", 0.5095, 0.9871, 0.4933], ["Nd", 0.3286, 0.9817, 0.4218], ["Zn", 0.4148, 0.5087, 0.4905], ["O", 0.553, 0.3583, 0.1825], ["O", 0.4136, 0.7789, 0.0302], ["Zn", 0.2735, 0.7238, 0.5829], ["O", 0.8846, 0.9563, 0.6617], ["O", 0.9247, 0.7034, 0.2204], ["O", 0.6703, 0.5721, 0.6953], ["Zn", 0.3012, 0.2576, 0.395], ["Zn", 0.2774, 0.5749, 0.7996], ["O", 0.2669, 0.6034, 0.9752], ["O", 0.4243, 0.6595, 0.8083], ["Nd", 0.9915, 0.8915, 0.1969], ["O", 0.4544, 0.3946, 0.9149], ["Zn", 0.6942, 0.2971, 0.1692], ["O", 0.1866, 0.9001, 0.2937], ["O", 0.6078, 0.1729, 0.9504], ["O", 0.1307, 0.7093, 0.4961], ["O", 0.9074, 0.2202, 0.3598], ["O", 0.4621, 0.4406, 0.6298], ["Nd", 0.7512, 0.7419, 0.1196], ["Nd", 0.206, 0.1046, 0.6652], ["Zn", 0.7494, 0.7066, 0.6363], ["Nd", 0.7976, 0.5673, 0.8661], ["O", 0.6339, 0.9271, 0.0015], ["Nd", 0.0005, 0.5891, 0.3903], ["O", 0.7502, 0.0488, 0.4613], ["Zn", 0.5005, 0.4808, 0.2791], ["O", 0.7912, 0.9331, 0.2071], ["O", 0.4073, 0.1451, 0.3179], ["O", 0.9703, 0.4574, 0.2321], ["Zn", 0.6573, 0.6471, 0.4005], ["Nd", 0.2955, 0.0962, 0.1617], ["O", 0.5769, 0.5164, 0.4153], ["Nd", 0.688, 0.423, 0.5663], ["O", 0.756, 0.5448, 0.0611], ["O", 0.1901, 0.2426, 0.2724]]}, "structure_after_r2scan": {"lattice_angstrom": [[11.856, -0.183, -0.003], [-0.183, 11.678, -0.235], [-0.003, -0.235, 11.775]], "sites_fractional": [["O", 0.3433, 0.2695, 0.072], ["O", 0.6064, 0.2625, 0.4444], ["O", 0.0422, 0.0847, 0.116], ["Zn", 0.5186, 0.5911, 0.6914], ["O", 0.3618, 0.4184, 0.3649], ["O", 0.6575, 0.14, 0.2425], ["Zn", 0.1158, 0.493, 0.9622], ["Zn", 0.7428, 0.184, 0.3887], ["Nd", 0.938, 0.0644, 0.5229], ["O", 0.4221, 0.6703, 0.561], ["Nd", 0.2647, 0.2859, 0.8932], ["O", 0.1611, 0.5969, 0.243], ["O", 0.867, 0.3881, 0.8185], ["Zn", 0.851, 0.7819, 0.3819], ["Zn", 0.4755, 0.3561, 0.7588], ["O", 0.4205, 0.5799, 0.188], ["Nd", 0.6456, 0.9343, 0.3384], ["Zn", 0.5397, 0.7893, 0.8748], ["O", 0.3731, 0.2124, 0.739], ["O", 0.2398, 0.0626, 0.9485], ["Nd", 0.5114, 0.1657, 0.5926], ["Nd", 0.4937, 0.8582, 0.63], ["Nd", 0.0227, 0.7932, 0.6643], ["Zn", 0.1138, 0.8706, 0.4342], ["O", 0.0778, 0.2152, 0.5577], ["O", 0.6211, 0.3002, 0.7053], ["Nd", 0.2671, 0.8641, 0.8925], ["O", 0.9915, 0.5978, 0.9855], ["O", 0.8462, 0.2545, 0.6094], ["O", 0.3299, 0.1567, 0.4983], ["Nd", 0.003, 0.2679, 0.1974], ["O", 0.4627, 0.8844, 0.2473], ["O", 0.1211, 0.3507, 0.0462], ["O", 0.0636, 0.8862, 0.8424], ["Zn", 0.8471, 0.4486, 0.1248], ["O", 0.8248, 0.276, 0.1018], ["Nd", 0.4765, 0.5789, 0.9984], ["O", 0.206, 0.7229, 0.7469], ["O", 0.0899, 0.9604, 0.5789], ["Nd", 0.0249, 0.3575, 0.7065], ["O", 0.6419, 0.6932, 0.9594], ["O", 0.1778, 0.4491, 0.8067], ["O", 0.6625, 0.8121, 0.5195], ["Zn", 0.4993, 0.2788, 0.0225], ["Nd", 0.7931, 0.881, 0.8455], ["Nd", 0.0409, 0.0649, 0.9164], ["Nd", 0.7522, 0.07, 0.0775], ["O", 0.4442, 0.9206, 0.8207], ["O", 0.9602, 0.911, 0.3845], ["O", 0.1059, 0.1993, 0.7942], ["Zn", 0.0239, 0.7609, 0.9512], ["O", 0.8779, 0.7122, 0.7757], ["Nd", 0.7626, 0.2152, 0.7909], ["Zn", 0.0258, 0.6018, 0.1493], ["O", 0.8446, 0.0747, 0.9026], ["O", 0.7013, 0.7447, 0.3043], ["Zn", 0.9608, 0.3069, 0.4774], ["Zn", 0.521, 0.2229, 0.3016], ["O", 0.8921, 0.839, 0.0154], ["O", 0.3123, 0.9085, 0.5767], ["Zn", 0.5481, 0.0436, 0.8689], ["Zn", 0.5102, 0.8885, 0.0951], ["Nd", 0.2843, 0.7405, 0.1761], ["Nd", 0.2646, 0.4364, 0.1795], ["O", 0.8809, 0.6921, 0.5144], ["O", 0.997, 0.4544, 0.5336], ["O", 0.1492, 0.8156, 0.0588], ["O", 0.6458, 0.8009, 0.7427], ["O", 0.6276, 0.0525, 0.7138], ["Zn", 0.7193, 0.9605, 0.606], ["O", 0.5194, 0.9915, 0.4884], ["Nd", 0.3532, 0.9801, 0.3925], ["Zn", 0.4186, 0.5116, 0.4912], ["O", 0.5455, 0.3506, 0.1862], ["O", 0.4009, 0.7865, 0.0206], ["Zn", 0.2712, 0.7391, 0.5917], ["O", 0.8683, 0.9411, 0.6704], ["O", 0.9329, 0.7095, 0.2385], ["O", 0.684, 0.566, 0.6896], ["Zn", 0.2984, 0.2628, 0.3853], ["Zn", 0.2706, 0.5909, 0.82], ["O", 0.2687, 0.5657, 0.0049], ["O", 0.4314, 0.6465, 0.8172], ["Nd", 0.0011, 0.9008, 0.1902], ["O", 0.4575, 0.3975, 0.914], ["Zn", 0.6868, 0.2978, 0.1656], ["O", 0.1946, 0.9002, 0.2912], ["O", 0.6083, 0.1767, 0.9576], ["O", 0.1342, 0.7201, 0.5001], ["O", 0.9017, 0.2112, 0.3592], ["O", 0.4797, 0.4381, 0.6193], ["Nd", 0.7626, 0.7315, 0.1207], ["Nd", 0.2127, 0.1066, 0.6415], ["Zn", 0.7584, 0.7095, 0.6358], ["Nd", 0.7944, 0.5601, 0.8659], ["O", 0.6247, 0.9352, 0.9927], ["Nd", 0.0174, 0.5884, 0.4029], ["O", 0.7508, 0.0421, 0.4681], ["Zn", 0.5076, 0.4861, 0.2828], ["O", 0.7935, 0.933, 0.2009], ["O", 0.3877, 0.135, 0.2771], ["O", 0.9596, 0.4625, 0.2358], ["Zn", 0.6317, 0.6746, 0.4318], ["Nd", 0.25, 0.1171, 0.1416], ["O", 0.5937, 0.521, 0.4199], ["Nd", 0.6887, 0.4093, 0.5641], ["O", 0.7437, 0.5332, 0.058], ["O", 0.1827, 0.2666, 0.2686]]}, "run_times": ["r²SCAN and HSE06 on the channel's crystal in our DFT code (8 atoms): 26 s on 16 vCPUs (Intel Xeon).", "melt, quench and vibrations of the glass with PET-MAD, 6 runs (108 atoms): 2,023 to 2,777 s each on 4 vCPUs (AMD EPYC).", "r²SCAN relaxation of the glass in our DFT code, 6 runs (108 atoms): 214 to 611 s each on 16 vCPUs (AMD EPYC, Intel Xeon).", "levels of the glass in our DFT code, once with HSE06 and twice with dielectric-dependent PBE0, 6 runs (108 atoms): 543 to 643 s each on 16 vCPUs (Intel Xeon).", "melt and quench of the insulator on the channel with PET-MAD, 10 runs (221 atoms): 904 to 1,437 s each on 16 vCPUs (AMD EPYC).", "r²SCAN relaxation of the stack in our DFT code, 10 runs (221 atoms): 202 to 456 s each on 16 vCPUs (AMD EPYC, Intel Xeon)."]}